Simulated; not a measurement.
{"formula": "Sr2Ag4Sn3Bi", "space_group": "P-4m2", "property": "relaxed structure and formation energy", "method": {"name": "r²SCAN", "program": "dft", "known_error": "On alloys and other crystals with few anions or none in our tests, it missed measured formation enthalpies by 0.05 eV per atom and volumes by 1.5% on average. Its competing phases and elements may have used any of our builds. Put on one zero, their energies agreed within 0.13 meV per atom in nine of ten, but about one magnetic run in fifty ended in another state."}, "notes": ["A learned potential took the relaxation's first steps, and DFT finished it. No distortion of lower symmetry was looked for, except any that an order of spins or orbitals brings, so the crystal may be unstable against one.", "The values with spin–orbit coupling rest on a further run, with no atom moved. All the others leave it out.", "The hull is built from a list of measured and predicted phases of these elements, in the same method. Most of those were relaxed by a learned potential and then loosely by DFT, which in a few left the potential's cell as it was.", "In our tests the cohesive energies of 22 transition metals missed by 0.4 eV per atom on average, and a compound carries its elements' errors in proportion.", "Without spin–orbit coupling, which lowers free atoms of Tl, Pb, Bi and Po, the cohesive energy is too high.", "The states at the Fermi level are averaged over about 0.1 eV.", "A label such as Ag1 counts that element's sites, in the structure's order.", "The formation energy is relative to fcc Sr (ferromagnetic in r²SCAN, unlike the real metal; the moments lower that metal by about 8 meV per Sr atom), fcc Ag, grey Sn and rhombohedral Bi.", "Our list of phases has no other structure of this formula, so none was compared.", "r²SCAN puts grey tin, the reference for Sn, about 0.1 eV per atom too far below white tin, the metal (against the real difference in Mehl et al., arXiv:2010.07168). So a metal's formation energy can be about 0.1 eV too high for each Sn atom, as our fit to measured intermetallics also finds, with a wide scatter. That changes its energy above the hull only where elemental Sn is a competing phase."], "values": {"formation_energy_eV_per_atom": -0.351, "energy_above_hull_meV_per_atom": 55, "cohesive_energy_eV_per_atom": 3.06, "band_gap_eV": 0.0, "states_at_fermi_level_per_eV_per_atom": 0.4, "unenhanced_sommerfeld_coefficient_mJ_per_K2_per_mol_of_atoms": 0.93, "density_g_per_cm3": 7.4, "volume_Å3_per_atom": 26.3, "magnetic_order": "none", "formation_energy_with_spin_orbit_eV_per_atom": -0.345, "band_gap_with_spin_orbit_eV": 0.0, "states_at_fermi_level_with_spin_orbit_per_eV_per_atom": 0.39, "dimensions_of_bonding": 3, "is_polar": false, "nearest_neighbours_Å": {"Ag–Sn": 2.69, "Ag–Bi": 2.91, "Sr–Sn": 3.59}, "neighbours": {"Sr": "6 Sn (4 at 3.59 and 2 at 3.90 Å), 8 Ag (4 at 3.63 and 4 at 3.64 Å) and 2 Bi at 3.90 Å [1 more Sn at 4.22 Å]", "Ag1 and Ag2": "4 Sn at 2.79 Å, 4 Ag at 3.35 Å and 4 Sr at 3.63 Å", "Ag3": "3 Sn (1 at 2.69 and 2 at 2.91 Å), 2 Bi at 2.91 Å and 4 Sr at 3.64 Å", "Sn1": "4 Ag at 2.91 Å, 4 Bi at 3.35 Å and 4 Sr at 3.90 Å [distorted cuboctahedron]", "Sn2": "5 Ag (1 at 2.69 and 4 at 2.79 Å) and 4 Sr at 3.59 Å [1 more Sr at 4.22 Å]", "Bi": "4 Ag at 2.91 Å, 4 Sn at 3.35 Å and 4 Sr at 3.90 Å [distorted cuboctahedron]"}, "lowest_mixture_of_other_formulas": [{"formula": "SrAg2Sn2", "space_group": "I4/mmm", "share_of_atoms": 0.5, "formation_energy_eV_per_atom": -0.381, "structure_is_from": "the Materials Project"}, {"formula": "SrAgBi", "space_group": "P6_3/mmc", "share_of_atoms": 0.3, "formation_energy_eV_per_atom": -0.72, "structure_is_from": "the Materials Project"}, {"formula": "Ag", "share_of_atoms": 0.1}, {"formula": "Sn", "share_of_atoms": 0.1}], "energy_above_that_mixture_meV_per_atom": 55}, "structure": {"cell": {"a": 4.742, "c": 11.699}, "sites": [["Sr", "2g", 0, 0.5, 0.2351], ["Ag", "1a", 0, 0, 0], ["Ag", "1b", 0.5, 0.5, 0], ["Ag", "2g", 0, 0.5, 0.6445], ["Sn", "1c", 0.5, 0.5, 0.5], ["Sn", "2g", 0, 0.5, 0.8742], ["Bi", "1d", 0, 0, 0.5]], "relaxed_in": "r²SCAN", "before_relaxation": {"source": "a calculated one from the Alexandria database", "space_group": "P-4m2", "cell": {"a": 4.765, "c": 11.891}, "sites": [["Sr", "2g", 0, 0.5, 0.235], ["Ag", "1a", 0, 0, 0], ["Ag", "1b", 0.5, 0.5, 0], ["Ag", "2g", 0, 0.5, 0.6463], ["Sn", "1c", 0.5, 0.5, 0.5], ["Sn", "2g", 0, 0.5, 0.874], ["Bi", "1d", 0, 0, 0.5]]}}, "notes_on_the_results": {"notes": ["No lower state came from starting with parallel spins."]}, "run_times": {"relaxation_and_ground_state": ["The learned potential PET-MAD, first guess at the structure, which DFT may not use (10 atoms): 38 s on 4 vCPUs (AMD EPYC).", "r²SCAN single point, 5 runs (10 atoms): from 14 s (128 k-points, light settings) to 33 s (384 k-points) on 4 vCPUs (AMD EPYC), summing to 1.8 min.", "r²SCAN relaxation (10 atoms, 144 k-points, 4 steps): 16 s on 16 vCPUs (AMD EPYC).", "r²SCAN single point with band energies (10 atoms, 196 k-points, bands at 104 k-points): 17 s on 16 vCPUs (AMD EPYC).", "r²SCAN single point with density of states (10 atoms, 72 k-points, 576-point k-mesh for the density of states): 31 s on 4 vCPUs (AMD EPYC).", "r²SCAN+SOC single point with density of states (10 atoms, 72 k-points, 576-point k-mesh for the density of states): 31 s on 16 vCPUs (AMD EPYC).", "Together these used 29 vCPU-minutes."]}}